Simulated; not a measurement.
{"material": "Ti3InC", "space_group": "Pm-3m (221)", "method": "Plane-wave PAW DFT in our DFT code, on a perfect, fully ordered crystal, which may really be disordered, or stable only at another pressure or temperature. The main method, r²SCAN, relaxed it at 0 K within its space group, and searched its primitive cell for a lower electronic or magnetic state. Its Fermi surface is in r²SCAN, PBEsol, LAK (the meta-GGA of Lebeda, Aschebrock and Kümmel), HSE06 and r²SCAN with spin–orbit coupling, all from that structure and any moments, with no further search. Spin–orbit coupling is left out unless it's named. The interpolated bands were cut into sheets at a row of energies, for a thermal mean at 295 K, and Chambers's formula was summed over the electrons' semiclassical orbits on them, without magnetic breakdown. Except in any section on phonons, the scattering isn't calculated. Every state is assumed to have either the same mean free path λ or the same relaxation time, whose size then cancels from the weak-field Hall coefficient.", "definitions": "The Hall tensor R is that of E = (R B) × J, and is negative for electrons. Its mean is a third of its trace. The Hall density is 1/|eR|, from that mean, and counts the carriers only for a single round pocket. ρλ is the resistivity times an equal path, and its mean is that of the mean conductivity. The Hall mobility is the size of the mean R over the mean resistivity, so in an anisotropic metal it mixes directions. It's left out where the anisotropy is extreme, or puts it above the mobility for every choice of axes. The ballistic conductance is per area of the named plane. x lies along a, y in the plane of a and b, and z at right angles to both.", "tests": "Our tests, as shares of a Hall tensor's largest component (or of 0.5e-10 m³/C, if that is more), for assumed scattering: in the main method, finer meshes and sheets moved about 4,000 metals' tensors at 0 K by a median 0.3%, about one in 100 by over 10%, and the worst by 56%. Our own sum over the triangles stands in for the orbits where the usual sheets failed, where ρλ differs over tenfold between directions, or where the tensors at 0 and 295 K lie very far apart. In PBEsol, VASP with BoltzTraP2 repeated 131 cells of up to 8 atoms within a median 2.5% for equal paths and 5% for equal times, though a tenth were over about 20% off, and the worst 73%. The finer settings moved the mean transverse magnetoresistance at 100 T nm by a median 0.3% of itself and up to 20%, where it's over 0.001%. HSE06's k-mesh is twice as coarse as the others', and neither it nor the phonons' meshes were tested.", "lab_check": "Our Hall coefficients missed their lab check, which was fixed beforehand for equal paths. In 15 nonmagnetic compounds at room temperature, two of them silicides and none an aluminide, the main method's differed from the measured ones by a median 59%, with one sign wrong, and 5 of 14 elements' signs were wrong too. For equal times the compounds' differed by 57%, with no sign wrong. With the phonons' own scattering they differed by 39%, with no sign wrong, in the 14 that gave a value. Most of the measurements are of films or were read off figures, and three doubtful ones were left out. Other studies of three of our worst misses, which we looked for only afterwards, differ from those used by up to tenfold and lie nearer to ours, so these figures may overstate our errors up to twofold.", "series": ["Crystals in Pm-3m with 1 C, 1 In and 3 X in the primitive cell: Hall coefficients"], "doubts": ["Some of these results are doubtful; see the notes after them."], "with_the_phonons'_scattering": {"method": "The linearised Boltzmann equation was solved at 295 K, at each functional's own 0 K lattice and without spin–orbit coupling, with harmonic phonons and their couplings from density-functional perturbation theory. It leaves out thermal expansion, anharmonicity, defects and all other scattering. The mean free path is ρλ over the resistivity, averaged over three axes.", "by_method": {"r²SCAN": {"Hall_coefficient_1e-10_m3_C": 2.1, "resistivity_uohm_cm": 43.1, "mean_free_path_nm": 3.85, "Hall_mobility_cm2_V_s": 4.9, "cell_lengths_A": [4.232, 4.232, 4.232]}}, "the_resistivity's_lab_check": "This method missed its lab check. At room temperature the main method differed from the measured phonon-limited resistivities of 10 compounds by a factor of 1.6 on average (7 too low). Studies of one compound can differ by 70%. It differed from 16 less certain values, most of which include defects' resistance, by a factor of 1.9 on average (15 too low)."}, "Hall_coefficient_at_295_K_for_assumed_scattering_1e-10_m3_C": {"r²SCAN": {"equal_mean_free_paths": 2.23, "equal_relaxation_times": 1.97}, "PBEsol": {"equal_mean_free_paths": 2.16, "equal_relaxation_times": 1.87}, "LAK": {"equal_mean_free_paths": 2.29, "equal_relaxation_times": 2.05}, "HSE06": {"equal_mean_free_paths": 2.38, "equal_relaxation_times": 2.13}, "r²SCAN with spin–orbit coupling": {"equal_mean_free_paths": 2.23, "equal_relaxation_times": 1.97}}, "its_mean_for_equal_paths": {"sign": "All 5 methods with a value have it positive, though they share that assumption.", "range_across_methods_1e-10_m3_C": 0.22, "as_percent_of_their_mean_size": 9.7}, "from_that_mean": {"r²SCAN": {"sign": "as of holes", "Hall_density_1e22_per_cm3": 2.81, "Hall_density_per_atom": 0.425, "Hall_mobility_for_each_nm_of_path_cm2_V_s": 1.34}, "PBEsol": {"sign": "as of holes", "Hall_density_1e22_per_cm3": 2.89, "Hall_density_per_atom": 0.438, "Hall_mobility_for_each_nm_of_path_cm2_V_s": 1.31}, "LAK": {"sign": "as of holes", "Hall_density_1e22_per_cm3": 2.73, "Hall_density_per_atom": 0.414, "Hall_mobility_for_each_nm_of_path_cm2_V_s": 1.37}, "HSE06": {"sign": "as of holes", "Hall_density_1e22_per_cm3": 2.62, "Hall_density_per_atom": 0.397, "Hall_mobility_for_each_nm_of_path_cm2_V_s": 1.41}, "r²SCAN with spin–orbit coupling": {"sign": "as of holes", "Hall_density_1e22_per_cm3": 2.81, "Hall_density_per_atom": 0.425, "Hall_mobility_for_each_nm_of_path_cm2_V_s": 1.34}}, "by_band_in_r²SCAN_for_equal_paths": {"about": "The bands near the Fermi level, upwards in energy, but for those with next to no part. Two that a screw axis sticks together on a face of the zone count as one.", "bands": [{"percent_of_the_conductivity": 46.0, "part_of_the_mean_Hall_coefficient_1e-10_m3_C": 1.33}, {"percent_of_the_conductivity": 54.0, "part_of_the_mean_Hall_coefficient_1e-10_m3_C": 0.894}]}, "magnetoresistance": {"about": "The rise of the resistivity in a field, in % and to no finer than 0.001, for equal paths. It depends only on the field times the path. A mean is over fields and currents along x, y and z. These values have no lab check.", "transverse_mean": {"r²SCAN": {"100 T nm": 0.23, "1000 T nm": 16.0}, "PBEsol": {"100 T nm": 0.24, "1000 T nm": 16.0}, "LAK": {"100 T nm": 0.21, "1000 T nm": 15.0}, "HSE06": {"100 T nm": 0.23, "1000 T nm": 15.0}, "r²SCAN with spin–orbit coupling": {"100 T nm": 0.23, "1000 T nm": 16.0}}, "longitudinal_mean": {"r²SCAN": {"100 T nm": 0.02, "1000 T nm": 0.81}, "PBEsol": {"100 T nm": 0.021, "1000 T nm": 0.79}, "LAK": {"100 T nm": 0.02, "1000 T nm": 0.84}, "HSE06": {"100 T nm": 0.024, "1000 T nm": 1.1}, "r²SCAN with spin–orbit coupling": {"100 T nm": 0.02, "1000 T nm": 0.81}}}, "Fermi_surface": {"r²SCAN": {"rho_lambda_1e-16_ohm_m2": 16.6, "mean_speed_1e5_m_s": 2.79, "ballistic_conductance_1e15_S_m2": {"(001)": 0.467, "(110)": 0.441, "(111)": 0.439}}, "PBEsol": {"rho_lambda_1e-16_ohm_m2": 16.5, "mean_speed_1e5_m_s": 2.57, "ballistic_conductance_1e15_S_m2": {"(001)": 0.47, "(110)": 0.446, "(111)": 0.442}}, "LAK": {"rho_lambda_1e-16_ohm_m2": 16.7, "mean_speed_1e5_m_s": 2.93, "ballistic_conductance_1e15_S_m2": {"(001)": 0.465, "(110)": 0.436, "(111)": 0.436}}, "HSE06": {"rho_lambda_1e-16_ohm_m2": 16.9, "mean_speed_1e5_m_s": 3.68, "ballistic_conductance_1e15_S_m2": {"(001)": 0.463, "(110)": 0.433, "(111)": 0.431}}, "r²SCAN with spin–orbit coupling": {"rho_lambda_1e-16_ohm_m2": 16.6, "mean_speed_1e5_m_s": 2.78, "ballistic_conductance_1e15_S_m2": {"(001)": 0.467, "(110)": 0.441, "(111)": 0.439}}}, "at_0_K": {"Hall_coefficient_1e-10_m3_C": {"r²SCAN": {"equal_mean_free_paths": 2.19, "equal_relaxation_times": 2.0}}, "largest_change_of_a_component_with_finer_meshes_and_sheets_in_r²SCAN": {"equal_mean_free_paths": {"1e-10_m3_C": 0.002, "percent_of_the_largest_component": 0.1}, "equal_relaxation_times": {"1e-10_m3_C": 0.005, "percent_of_the_largest_component": 0.3}}}, "copper_calculated_likewise": {"Hall_coefficient_at_295_K_1e-10_m3_C": {"with_the_phonons'_scattering": {"r²SCAN": -0.399, "PBEsol": -0.389, "RPBE": -0.477}, "equal_mean_free_paths": {"r²SCAN": -0.357, "PBEsol": -0.358, "LAK": -0.35, "HSE06": -0.375}, "equal_relaxation_times": {"r²SCAN": -0.452, "PBEsol": -0.453, "LAK": -0.444, "HSE06": -0.472}}, "transverse_magnetoresistance_at_100_T_nm_percent": {"r²SCAN": 0.027, "PBEsol": 0.027, "LAK": 0.027, "HSE06": 0.028}}, "structure_in_r²SCAN": {"conventional_cell": {"lengths_A": [4.2318, 4.2318, 4.2318], "angles_deg": [90.0, 90.0, 90.0]}, "primitive_vectors_A": [[4.2318, 0.0, 0.0], [0.0, 4.2318, 0.0], [0.0, 0.0, 4.2318]], "fractional_sites": [["Ti", 0.0, 0.5, 0.5], ["Ti", 0.5, 0.0, 0.5], ["Ti", 0.5, 0.5, 0.0], ["In", 0.0, 0.0, 0.0], ["C", 0.5, 0.5, 0.5]]}, "notes_on_the_results": {"doubts": ["In HSE06 the program warned of a possible lower state, with a gap or unpaired spins, though true metals can get that warning too. None was searched for."]}, "run_times": ["r²SCAN relaxation of the crystal, with a search for lower electronic states, in our DFT code (5 atoms): 22 s on 32 vCPUs (AMD EPYC).", "r²SCAN Fermi sheets at 295 K, with their orbits in a magnetic field, in our DFT code (5 atoms): 20 s on 16 vCPUs (Intel Xeon).", "r²SCAN Fermi sheets at 0 K, with their orbits in a magnetic field, in our DFT code, 2 runs (5 atoms): 8 s each on 16 vCPUs (AMD EPYC).", "PBEsol Fermi sheets at 295 K, with their orbits in a magnetic field, in our DFT code (5 atoms): 12 s on 16 vCPUs (Intel Xeon).", "LAK Fermi sheets at 295 K, with their orbits in a magnetic field, in our DFT code (5 atoms): 14 s on 16 vCPUs (Intel Xeon).", "HSE06 Fermi sheets at 295 K, with their orbits in a magnetic field, in our DFT code (5 atoms): 24 s on 16 vCPUs (Intel Xeon).", "r²SCAN with spin–orbit coupling Fermi sheets at 295 K, with their orbits in a magnetic field, in our DFT code (5 atoms): 20 s on 16 vCPUs (AMD EPYC).", "r²SCAN phonons and their Hall coefficient, in our DFT code (5 atoms): 429 s on 32 vCPUs (Intel Xeon)."]}